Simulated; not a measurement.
{"formula": "Ba2PtAgN", "space_group": "P4/mmm", "property": "plasma frequency and Fermi velocity", "method": {"name": "r²SCAN+rVV10", "program": "The DFT code and BoltzTraP2 26.3.1", "known_error": "In our tests on 28 metals, its plasma frequencies missed the measured ones by 13% in the median and were mostly too high, most of all in the magnets Fe and FeSn, at 1.7 and 2.6 times the measured."}, "notes": ["BoltzTraP2 interpolated the bands from 165 irreducible k-points. The sums over the Fermi surface are at 300 K, without spin–orbit coupling. The plasma frequency is Drude's, unscreened. All electrons are taken to have one mean free path λ, which isn't calculated. Correlations that make electrons heavier are left out."], "structure": {"cell": {"a": 5.75, "c": 3.829}, "sites": [["Ba", "2e", 0, 0.5, 0.5], ["Pt", "1a", 0, 0, 0], ["Ag", "1c", 0.5, 0.5, 0], ["N", "1b", 0, 0, 0.5]], "relaxed_in": "r²SCAN+rVV10", "starting_structure": "a calculated one from the Alexandria database"}, "values": {"plasma_frequency_eV": 3.61, "rms_fermi_velocity_1e5_m_per_s": 6.06, "resistivity_times_mean_free_path_1e-16_ohm_m2": 23.8, "lowest_plasma_frequency_eV": 3.25, "highest_plasma_frequency_eV": 4.24, "resistivity_times_mean_free_path_along_best_axis_1e-16_ohm_m2": 17.6, "resistivity_times_mean_free_path_along_worst_axis_1e-16_ohm_m2": 28.9}, "ground_state": {"method": "r²SCAN+rVV10", "program": "dft", "energy_above_hull_meV_per_atom": 71, "magnetic_order": "none"}, "notes_on_the_results": {"notes": ["The plasma frequency is 3.25 eV in the ab plane and 4.24 along c, with a root mean square of 3.61. On their own k-mesh, these sums have 0.34 states per eV and atom at the Fermi level.", "The resistivity times λ is 28.9 × 10⁻¹⁶ Ω m² in the ab plane and 17.6 along c, with a harmonic mean of 23.8."]}, "run_times": {"this_property": ["r²SCAN+rVV10 single point with band energies, 2 runs (5 atoms, 350 k-points): 19 s (bands at 70 k-points) and 23 s (bands at 165 k-points) on 4 vCPUs (Intel Xeon).", "r²SCAN+rVV10 single point with band energies (5 atoms, 350 k-points, bands at 320 k-points): 9 s on 16 vCPUs (Intel Xeon).", "BoltzTraP2, band interpolation and Boltzmann transport, 2 runs (5 atoms, 4 bands): 5 s (70 irreducible k-points) and 5 s (165 irreducible k-points) on 4 vCPUs (Intel Xeon).", "Together these used 5.9 vCPU-minutes."]}}